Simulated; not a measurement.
{"formula": "Co3MnS4", "space_group": "P-43m", "property": "relaxed structure and formation energy", "method": {"name": "r²SCAN", "program": "dft", "known_error": "On compounds other than oxides and halides in our tests, it missed measured formation enthalpies by 0.06 eV per atom and volumes by 1.6% on average. Its competing phases and elements may have used any of our builds. Put on one zero, their energies agreed within 0.13 meV per atom in nine of ten, but about one magnetic run in fifty ended in another state."}, "notes": ["A learned potential took the relaxation's first steps, and DFT finished it. No distortion of lower symmetry was looked for, except any that an order of spins or orbitals brings, so the crystal may be unstable against one.", "The hull is built from a list of measured and predicted phases of these elements, in the same method. Most of those were relaxed by a learned potential and then loosely by DFT, which in a few left the potential's cell as it was.", "In our tests the cohesive energies of 22 transition metals missed by 0.4 eV per atom on average, and a compound carries its elements' errors in proportion.", "Our list of phases has no other structure of this formula, so none was compared.", "r²SCAN's large moments can open a gap in a chalcogenide or pnictide of Fe, Co or Ni that is really a metal, as FeSe is, though a real gap may also be over twice as wide.", "r²SCAN can choose the wrong magnetic order, or give one to a crystal that really has none."], "structure": {"cell": {"a": 5.367}, "sites": [["Co", "3c", 0, 0.5, 0.5], ["Mn", "1b", 0.5, 0.5, 0.5], ["S", "4e", 0.2562, 0.2562, 0.2562]], "relaxed_in": "r²SCAN", "before_relaxation": {"source": "a calculated one from the Alexandria database", "space_group": "P-43m", "cell": {"a": 5.106}, "sites": [["Co", "3c", 0, 0.5, 0.5], ["Mn", "1b", 0.5, 0.5, 0.5], ["S", "4e", 0.2575, 0.2575, 0.2575]]}}, "values": {"formation_energy_eV_per_atom": -0.531, "energy_above_hull_meV_per_atom": 132, "cohesive_energy_eV_per_atom": 4.18, "band_gap_eV": 0.27, "gap_is_direct": false, "least_direct_gap_eV": 0.38, "density_g_per_cm3": 3.87, "volume_Å3_per_atom": 19.32, "magnetic_order": "ferrimagnetic", "kind_of_order_is_decided_in_this_method": true, "net_moment_μB_per_formula_unit": 4.0, "dimensions_of_bonding": 3, "is_polar": false, "nearest_neighbours_Å": {"Mn–S": 2.27, "Co–S": 2.31}, "neighbours": {"Co": "4 S at 2.31 Å and 2 Mn at 2.68 Å [CoS₄ tetrahedron]", "Mn": "4 S at 2.27 Å and 6 Co at 2.68 Å [MnS₄ tetrahedron]", "S": "1 Mn at 2.27 Å and 3 Co at 2.31 Å"}, "shortest_distances_of_other_pairs_Å": {"Co–Co": 3.8}, "lowest_mixture_of_other_formulas": [{"formula": "CoS", "space_group": "F-43m", "share_of_atoms": 0.75, "formation_energy_eV_per_atom": -0.51, "structure_is_from": "our own calculations"}, {"formula": "MnS", "space_group": "F-43m", "share_of_atoms": 0.25, "formation_energy_eV_per_atom": -1.12, "structure_is_from": "the Materials Project"}], "energy_above_that_mixture_meV_per_atom": 132}, "notes_on_the_results": {"notes": ["Through its 4 S, Co shares edges with 2 Mn, and corners with 8 Co (Co–S–Co 111°). Through its 4 S, Mn shares edges with 6 Co.", "The formation energy is relative to ferromagnetic fcc Co (lower in r²SCAN than its usual form), antiferromagnetic δ-Mn (lower in r²SCAN than its usual form) and orthorhombic S₈.", "The MnS in the mixture lies 45 meV per atom below its usual form, which is in space group Fm-3m (COD 9008675).", "The band gap is indirect, from X to Γ. Both edges of the gap belong to the minority spin. The least direct gap within one spin lies at Γ."]}, "run_times": {"relaxation_and_ground_state": ["The learned potential PET-OMat, first guess at the structure, which DFT may not use (8 atoms): 11 s on 4 vCPUs (Intel Xeon).", "r²SCAN single point (8 atoms, 5×5×5 k-mesh, spin-polarised): 80 s on 4 vCPUs (AMD EPYC).", "r²SCAN relaxation, 4 runs (spin-polarised): from 17 s (8 atoms, 500 k-points, 7 steps) to 63 s (16 atoms, 128 k-points, 6 steps) on 16 vCPUs, summing to 2.4 min.", "r²SCAN relaxation (8 atoms, 128 k-points, spin-polarised, 2 steps): 12 s on 4 vCPUs (AMD EPYC).", "r²SCAN single point, 9 runs (spin-polarised): from 8 s (8 atoms, 128 k-points, light settings) to 28 s (16 atoms, 64 k-points, light settings) on 4 vCPUs (AMD EPYC), summing to 2.7 min.", "r²SCAN single point, 2 runs (16 atoms, spin-polarised): 11 s (64 k-points, light settings) and 99 s (432 k-points) on 16 vCPUs (AMD EPYC).", "r²SCAN single point with band energies (8 atoms, 864 k-points, bands at 49 k-points, spin-polarised): 12 s on 16 vCPUs (AMD EPYC).", "r²SCAN single point with band energies (8 atoms, 864 k-points, bands at 11 k-points, spin-polarised): 33 s on 4 vCPUs (AMD EPYC).", "Together these used 90 vCPU-minutes."]}}